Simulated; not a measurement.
{"formula": "Ba3Rh2Sn4", "space_group": "C2/m", "property": "electric field gradients and quadrupole couplings", "method": {"name": "r²SCAN", "program": "dft", "known_error": "In our tests on 74 crystals, 83 quadrupole couplings of various elements lay typically 10% from the measured ones, and within 25% four times in five, though small ones can be far off."}, "notes": ["The gradients are for atoms at rest. Vzz is the tensor's principal value of largest size. A coupling is the size of eQVzz/h, for the isotope's tabulated quadrupole moment Q (Stone, IAEA, INDC(NDS)-0833, 2021). A site's number counts its element's sites in the structure's order.", "Spin–orbit coupling is left out, which can move the gradients at and beside Sn. In our tests it moved some heavy elements' by next to nothing, and Bi's in Bi₂Se₃ by over half."], "caution": "Some of these results are doubtful; see the notes after them.", "structure": {"cell": {"a": 12.7, "b": 4.775, "c": 9.138, "beta": 101.91}, "sites": [["Ba", "2a", 0, 0, 0], ["Ba", "4i", 0.4005, 0, 0.3087], ["Rh", "4i", 0.2863, 0, 0.6236], ["Sn", "4i", 0.1292, 0, 0.3902], ["Sn", "4i", 0.2834, 0, 0.9141]], "relaxed_in": "r²SCAN", "starting_structure": "a calculated one from the Alexandria database"}, "values": {"sites": {"Ba1": {"Vzz_1e21_V_per_m2": 8.36, "asymmetry": 0.34, "Vzz_axis": "at 22° to its shortest bond (to Sn)", "isotope": "137Ba", "quadrupole_coupling_size_MHz": 47.7, "highest_NQR_line_MHz": 24.3}, "Ba2": {"Vzz_1e21_V_per_m2": 7.09, "asymmetry": 0.4, "Vzz_axis": "along its bonds to Ba and Sn", "isotope": "137Ba", "quadrupole_coupling_size_MHz": 40.5, "highest_NQR_line_MHz": 20.8}, "Rh": {"Vzz_1e21_V_per_m2": 4.57, "asymmetry": 0.31}, "Sn1": {"Vzz_1e21_V_per_m2": 20.5, "asymmetry": 0.02}, "Sn2": {"Vzz_1e21_V_per_m2": -22.4, "asymmetry": 0.63}}}, "ground_state": {"method": "r²SCAN", "program": "dft", "energy_above_hull_meV_per_atom": 59, "magnetic_order": "none"}, "notes_on_the_results": {"notes": ["At Rh, Sn1 and Sn2, a coarser mesh of k-points may change the gradient by up to a quarter, or by 0.04 × 10²¹ V/m² where it is small."]}, "run_times": {"this_property": ["r²SCAN single point with electric field gradients, 2 runs (9 atoms): 20 s (768 k-points) and 49 s (1,600 k-points) on 16 vCPUs (AMD EPYC)."]}}